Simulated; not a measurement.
{"formula": "U2RhC2", "space_group": "I4/mmm", "property": "magnetic ground state among collinear orders", "method": {"name": "r²SCAN", "program": "dft", "known_error": "On compounds of Ce, Yb and the actinides in our tests, it told rightly whether a magnet has a net moment or is an antiferromagnet in 29 of 41, and gave moments to 30 of 43 that have no magnetic order. Its competing phases and elements may have used any of our builds. Put on one zero, their energies agreed within 0.13 meV per atom in nine of ten, but about one magnetic run in fifty ended in another state."}, "notes": ["The moments are spins alone, and a site's is that within a sphere whose radius is about 0.4 of its atom's shortest bond.", "The values with spin–orbit coupling rest on a further run, with no atom moved and the spins started along c. All the others leave it out. A small change in an actinide's spin doesn't show that the coupling matters little.", "The polarisation is averaged over about 0.1 eV.", "A partly filled 5f shell has several states in r²SCAN, and a calculation can end in one that is up to 0.1 eV per atom above the lowest, with another gap and another ranking of the magnetic orders. In our tests, r²SCAN's volumes for metals with moments on uranium ran from 4% too small to 7% too large. In our tests against measurement, r²SCAN bound uranium's carbides too weakly, by 0.05 to 0.3 eV per atom, and most where they have least carbon.", "The moments on uranium are the spins alone, without the orbital moment, which opposes the spin and is usually as large or larger. The real moments on uranium, and their order, may be quite different, and in many such metals they vanish.", "The fillings of the 5f orbitals in these states weren't compared, so some of the difference between them may not be a coupling of the spins.", "DFT can miss strong correlation in the 5f bands of uranium, so the real states at the Fermi level may be quite different.", "r²SCAN can give a metal moments that are too large, or that the real one lacks, and can choose the wrong order."], "caution": "Some of these results are doubtful; see the notes after them.", "structure": {"cell": {"a": 3.476, "c": 12.583}, "sites": [["U", "4e", 0, 0, 0.3541], ["Rh", "2a", 0, 0, 0], ["C", "4e", 0, 0, 0.1702]], "relaxed_in": "r²SCAN", "starting_structure": "a calculated one from the Materials Project"}, "values": {"magnetic_order": "ferromagnetic", "kind_of_order_is_decided_in_this_method": true, "net_moment_μB_per_formula_unit": 2.71, "magnetisation_T": 0.41, "site_moments_μB": {"U": 1.18, "Rh": -0.24, "C": -0.13}, "spin_polarisation_at_fermi_level_percent": 73, "with_spin_orbit": {"sizes_of_spin_moments_μB": {"U": 1.01, "Rh": 0.19}, "net_spin_moment_μB_per_formula_unit": 2.41}, "without_it_on_the_same_k_points": {"sizes_of_spin_moments_μB": {"U": 1.19, "Rh": 0.24}, "net_spin_moment_μB_per_formula_unit": 2.77}, "list_of_orders": [{"order": "parallel spins", "energy_meV_per_magnetic_atom": 0}, {"order": "spins opposed in half of the U–U pairs at 3.48 Å, 1/4 at 3.59 Å and none at 3.67 Å", "energy_meV_per_magnetic_atom": 33}, {"order": "spins opposed in none of the U–U pairs at 3.48 Å, none at 3.59 Å and all at 3.67 Å", "energy_meV_per_magnetic_atom": 40}, {"order": "spins opposed in none of the U–U pairs at 3.48 Å, all at 3.59 Å and none at 3.67 Å", "energy_meV_per_magnetic_atom": 40}, {"order": "spins opposed in all of the U–U pairs at 3.48 Å, half at 3.59 Å and all at 3.67 Å", "energy_meV_per_magnetic_atom": 53}]}, "measured": ["The measured magnetic order is antiferromagnetic, by specific heat and susceptibility, on a polycrystal, at low temperature (Wakeham et al., arXiv:1501.06621, 2015).", "A real order can be non-collinear, or repeat over a longer distance than any of the few arrangements that are calculated."], "ground_state": {"method": "r²SCAN", "program": "dft", "energy_above_hull_meV_per_atom": 0}, "notes_on_the_results": {"notes": ["By their coarse meshes of k-points, the list's energies can be several meV off.", "This is the lowest state found from ten collinear starts. The list's distances and energies, per U, are from rougher runs with fewer k-points, on the structure relaxed from parallel spins. With the two compared states relaxed and with the full k-points, the best other state (spins opposed in half of the pairs at 3.48 Å, half at 3.59 Å and none at 3.67 Å) lies 22 meV per U higher. The list leaves out further states, from +48 up.", "The best other state, which lay at +48 meV per U in the rougher runs, has relaxed into a structure that differs from the ground state's by a strain of up to 2.7%. A start with parallel spins that is relaxed from there reaches no clearly lower form.", "Spin–orbit coupling takes the ground state's density of states at the Fermi level from 0.71 to 1.13 per eV per atom. So large a change may come from a sharp peak, and is then unreliable."]}}